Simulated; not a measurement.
{"formula": "NaCu2AuCl8", "space_group": "P2/m", "property": "relaxed structure and formation energy", "method": {"name": "r²SCAN+rVV10", "program": "dft"}, "notes": ["The values with spin–orbit coupling rest on a further run, with no atom moved and the spins started along c. All the others leave it out.", "The hull is built from a list of measured and predicted phases of these elements, in the same method. Most of those were relaxed by a learned potential and then loosely by DFT, which in a few left the potential's cell as it was.", "In our tests the cohesive energies of 22 transition metals missed by 0.4 eV per atom on average, and a compound carries its elements' errors in proportion.", "A label such as Cl1 counts that element's sites, in the structure's order.", "The formation energy is relative to bcc Na, fcc Cu, fcc Au and Cl₂ molecules.", "Our list of phases has no other structure of this formula, so none was compared.", "r²SCAN binds monovalent Cu in halides too weakly against divalent Cu and the metal, by 0.3 to 0.5 eV for each Cu atom in our tests against measurement. So it makes the real CuCl, CuBr and CuI unstable, and halides with less Cu too stable.", "Its gap is called direct or indirect in the zone of the magnetic cell, which is twice as large as the crystal's primitive cell and folds its bands.", "Without a U, the gap in r²SCAN+rVV10 of a compound with moments on an open d shell can be several times too narrow.", "r²SCAN+rVV10 can choose the wrong magnetic order, or give one to a crystal that really has none."], "values": {"formation_energy_eV_per_atom": -0.886, "energy_above_hull_meV_per_atom": 49, "cohesive_energy_eV_per_atom": 2.86, "band_gap_eV": 1.23, "gap_is_direct": false, "least_direct_gap_eV": 1.29, "density_g_per_cm3": 3.75, "volume_Å3_per_atom": 23.26, "magnetic_order": "antiferromagnetic", "kind_of_order_is_decided_in_this_method": true, "net_moment_μB_per_formula_unit": 0.0, "formation_energy_with_spin_orbit_eV_per_atom": -0.891, "band_gap_with_spin_orbit_eV": 1.22, "dimensions_of_bonding": 3, "is_polar": false, "nearest_neighbours_Å": {"Cu–Cl": 2.29, "Au–Cl": 2.32, "Na–Cl": 2.54}, "neighbours": {"Na": "6 Cl (4 at 2.54 and 2 at 3.11 Å) [NaCl₆ octahedron, uneven bonds, angles 85 to 95°]", "Cu": "6 Cl (2 at 2.29, 2 at 2.32 and 2 at 2.88 Å) [CuCl₆ octahedron, uneven bonds, angles 83 to 97°]", "Au": "6 Cl (4 at 2.32 and 2 at 3.17 Å) [AuCl₄ square, angles 85 to 95°]", "Cl1": "2 Cu at 2.32 Å (97° apart) and 1 Na at 3.11 Å", "Cl2": "2 Cu at 2.29 Å (96° apart) and 1 Au at 3.17 Å", "Cl3": "1 Au at 2.32 Å, 1 Na at 2.54 Å and 1 Cu at 2.88 Å"}, "shortest_distances_of_other_pairs_Å": {"Cu–Cu": 3.4, "Na–Au": 3.44}, "lowest_mixture_of_other_formulas": [{"formula": "CuCl2", "space_group": "C2/m", "share_of_atoms": 0.5, "formation_energy_eV_per_atom": -0.804, "structure_is_from": "the Materials Project"}, {"formula": "NaAuCl4", "space_group": "P2_1/c", "share_of_atoms": 0.5, "formation_energy_eV_per_atom": -1.067, "structure_is_from": "Alexandria"}], "energy_above_that_mixture_meV_per_atom": 49}, "structure": {"cell": {"a": 5.934, "b": 6.879, "c": 6.839, "beta": 91.39}, "sites": [["Na", "1a", 0, 0, 0], ["Cu", "2l", 0.5, 0.2528, 0.5], ["Au", "1b", 0, 0.5, 0], ["Cl", "2m", 0.2929, 0, 0.6293], ["Cl", "2n", 0.2805, 0.5, 0.6121], ["Cl", "4o", 0.2456, 0.2733, 0.1371]], "relaxed_in": "r²SCAN+rVV10", "before_relaxation": {"source": "a calculated one from the Alexandria database", "space_group": "P2/m", "cell": {"a": 6.455, "b": 6.955, "c": 7.557, "beta": 91.23}, "sites": [["Na", "1a", 0, 0, 0], ["Cu", "2l", 0.5, 0.2514, 0.5], ["Au", "1b", 0, 0.5, 0], ["Cl", "2m", 0.3082, 0, 0.6138], ["Cl", "2n", 0.2994, 0.5, 0.6014], ["Cl", "4o", 0.2301, 0.2758, 0.1217]]}}, "notes_on_the_results": {"notes": ["DFT reaches this structure both by itself and after a learned potential has taken the relaxation's first steps. No distortion of lower symmetry was looked for, except any that an order of spins or orbitals brings, so the crystal may be unstable against one.", "Through its 6 Cl, Na shares edges with 2 Au, and corners with 8 Cu. Through its 6 Cl, Cu shares edges with 2 Cu, and corners with 4 Na and 4 Au. Through its 6 Cl, Au shares edges with 2 Na, and corners with 8 Cu.", "The crystal's strongest bonds, judged by their lengths, formed layers before its relaxation, and now form a three-dimensional network. A bond that joins them, Cu–Cl, has shortened from 3.32 to 2.88 Å."], "on_the_method": {"known_error": "On compounds with a large volume per atom in our tests, it missed measured formation enthalpies by 0.06 eV per atom and volumes by 1.7% on average. Its competing phases and elements may have used any of our builds. Put on one zero, their energies agreed within 0.13 meV per atom in nine of ten, but about one magnetic run in fifty ended in another state."}}, "run_times": {"relaxation_and_ground_state": ["The learned potential PET-MAD, first guess at the structure, which DFT may not use (12 atoms): 15 s on 4 vCPUs (AMD EPYC).", "r²SCAN+rVV10 single point, 3 runs (12 atoms): from 13 s (72 k-points, light settings) to 32 s (36 k-points, spin-polarised) on 4 vCPUs (Intel Xeon), summing to 75 s.", "r²SCAN+rVV10 single point, 30 runs (spin-polarised): from 4 s (12 atoms, 72 k-points, light settings) to 34 s (24 atoms, 45 k-points, light settings) on 16 vCPUs, summing to 8.4 min.", "r²SCAN+rVV10 relaxation, 6 runs (spin-polarised): from 4 s (12 atoms, 36 k-points, 2 steps) to 89 s (24 atoms, 72 k-points, 2 steps) on 16 vCPUs, summing to 3.1 min.", "r²SCAN+rVV10 single point with band energies, 3 runs (24 atoms, spin-polarised): from 17 s (12 k-points, bands at 13 k-points) to 5.5 min (72 k-points, bands at 62 k-points) on 16 vCPUs (Intel Xeon), summing to 6.8 min.", "r²SCAN+rVV10+SOC single point with band energies (24 atoms, 12 k-points, bands at 13 k-points): 65 s on 16 vCPUs (Intel Xeon).", "Together these used 5.3 vCPU-hours."]}}